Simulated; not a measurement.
{"defect": "Mg in place of Hf", "place": "2.8 Å from the electrode's outer plane at interface 1", "stack": "monoclinic HfO₂(010) between Mo(110) electrodes", "series": ["Mg in place of the oxide's cation, in a stack of monoclinic HfO₂(010) between Mo(110) electrodes, by its depth", "Impurities in place of the oxide's cation at interface 1, in a stack of monoclinic HfO₂(010) between Mo(110) electrodes, by the element", "Mg in place of the oxide's cation at the interface, for monoclinic HfO₂ between electrodes, by the electrode"], "model": "The clean cell has 243 atoms and an area of 107 Å², with sides of 10.6 and 10.2 Å. It repeats the electrode and the oxide with no vacuum, so it's a shorted capacitor with two interfaces, whose outer planes of metal are 21.0 Å apart. The electrode is 5 atomic planes of bcc Mo(110). It's strained by +2.5% and −1.0% in the plane, to fit the oxide, which has r²SCAN's lattice. The oxide has its exact formula, with no further oxygen for the electrode. From interface 1 to 2, its planes of 8 cations have 8, 16, 16, 16, 16, 16, 16 and 8 O atoms before, between and after them. The learned potential PET-MAD annealed its faces from 2200 K, with springs that kept the electrode whole and the layers from mixing. r²SCAN took the lowest of 3 such stacks, tried 14 local disturbances on it (none of the last round lowered it by over 0.06 eV), and relaxed its atoms and period. It is one model, and a real interface has many structures.", "method": "Plane-wave PAW DFT, with waves that fade out about a cutoff of 510 eV and end at 561, a shifted 2×2×1 k-mesh and 0.2 eV of Gaussian smearing, extrapolated to none. The meta-GGA r²SCAN relaxed all the atoms. The screened hybrid HSE06, the meta-GGA LAK and the GGA PBEsol are single points on its structures. Each functional's last run had a search for lower electronic states, and a free spin unless a note says otherwise. A hybrid gives the oxide the widest gap of these, and is the least suited to the metal. The learned potential PET-MAD relaxed 13 starts at this site. r²SCAN relaxed 3 of the resulting forms. Before r²SCAN's lowest form was chosen, another learned potential relaxed 64 distortions of the best so far, and r²SCAN relaxed 1 of the new forms that it gave. The lattice is the clean stack's. Every formation energy includes r²SCAN's step to a 4×4×1 mesh, which is +0.01 eV. The oxide's band edges are its bulk's in the same functional, lined up by the potential at its inner atoms. The cell is neutral, so any charge on the defect comes from the electrodes, whose Fermi level sets it. Every value is for this cell's 9.4 × 10¹³ defects per cm², with no correction to a lone defect. Inside the oxide that density favours smaller charges, lowers a positive defect's levels and raises a negative one's. No value has vibrations or temperature.", "known_errors": "Against 10 measured barriers for electrons, in stacks with stoichiometric interfaces, HSE06 was 1.34 eV off on average (42% of their size), mostly too low. That failed our check, as it did no better between like cases than predicting no change. Against 8 measured barriers for electrons, in stacks with oxidised interfaces, HSE06 was 0.80 eV off on average (25% of their size), mostly too low. That failed our check, as it did no better between like cases than predicting no change. A defect's shift of the barrier had the measured sign in 9 of 9 cases in HSE06, as a median over sites, though 7 of those medians were under 0.1 eV. No formation energy or size of a shift was checked. Where this model's barriers differ from a real gate's, a defect inside the oxide can take another charge there, and its energy differs by about its charge times that. In r²SCAN, doubling the cell's area (at one k-point) lowered the formation energies of charged defects inside the oxide by 0.07 to 0.21 eV in HfO₂ (four cases, averaging 3.5% of their mean size) and by 0.4 to 0.5 eV in SiO₂ (three, 23%). It moved two in amorphous Al₂O₃ by −0.1 and +0.7 eV, the second of which had rebuilt the small cell's glass, and two at an interface by up to 0.06 eV. A harder search, from other random starts, agreed within 0.02 eV in 22 of 23 sampled cases, and lowered one O vacancy in a glass by 1.4 eV (23%). Both used only PET-MAD. Further starts from another learned potential lowered 5 of 50 cases by over 0.1 eV, by a median of 0.4 eV (19%) and up to 4.8, and the method says whether this case had those. No search annealed, so a lower form can still be missed, above all in a glass.", "notes": ["In r²SCAN O80 has left its site, 2.1 Å from the electrode's outer plane at interface 1, for a place 1.8 Å away and 1.2 Å from the electrode's outer plane at interface 1. So the values are of the defect together with that rearrangement.", "The barrier's shift is this form's, and not the defect's in general. In r²SCAN another form, in which no atom has left its site, is 0.13 eV higher, and at this cell's density shifts it by +0.16 eV instead of +0.03."], "conventions": "A formation energy exchanges atoms with hcp Mg and hcp Hf. A solid element has its r²SCAN structure and no spin, and a hybrid's energy for a metal is a doubtful zero. Edges and peaks count from the Fermi level, and the near atoms' places from the defect, with z rising through the oxide from interface 1 to 2. The barrier runs from the Fermi level to the oxide's conduction edge. The bands' shift fades towards a far electrode because the two are shorted. The barrier's shift follows that of the bands back to the nearer interface, and a positive one raises the electrode's effective work function. A peak is one in the density of Kohn–Sham states on the oxide's atoms near the defect, between −5 and +2.8 eV, and isn't a charge transition level. An orbital of both spins that lay wholly on those atoms would count as two states.", "the_site_in_the_clean_stack_in_r²SCAN": [{"atom": "Hf84", "bonds_angstrom": ["O 2.03", "O 2.07", "O 2.10", "O 2.11", "O 2.20", "Mo 3.41"], "bader_charge": 2.4}], "formation_energy_eV": {"HSE06": 1.17, "LAK": 1.28, "r²SCAN": 1.25, "PBEsol": 1.16}, "electron_barrier_of_the_clean_interface_eV": {"HSE06": 1.49, "LAK": 1.26, "r²SCAN": 1.12, "PBEsol": 0.87}, "shift_of_that_barrier_eV": {"HSE06": 0.04, "LAK": 0.02, "r²SCAN": 0.03, "PBEsol": 0.02}, "agreement_of_the_functionals": {"formation_energy": "the same sign in all, with a spread of 0.12 eV, or 10% of its mean size", "shift_of_the_barrier": "within 0.02 eV of zero in some, with a spread of 0.02 eV"}, "relaxed_structure": {"r²SCAN": {"bonds_angstrom": {"Mg244": {"O92": 1.97, "O97": 2.05, "O79": 2.08, "O100": 2.08, "Mo64": 3.34}}, "new_bonds_between_host_atoms_angstrom": {"Mo67–O80": 2.24, "Mo71–O80": 2.07, "Hf86–O107": 2.44}, "broken_bonds_angstrom": {"Mo71–O77": 3.13, "O77–Hf88": 2.92, "Hf86–O102": 3.22}, "largest_move_of_a_host_atom_angstrom": {"within 5 Å": 1.8, "beyond": 0.25}, "near_atoms_angstrom": {"Mg244": [0.0, 0.0, 0.0], "O92": [-0.04, -1.81, 0.8], "O97": [1.27, 0.87, 1.36], "O79": [1.49, 0.82, -1.2], "O100": [-1.42, 0.85, 1.27], "Mo61": [1.01, -0.38, -2.87], "Hf110": [-0.03, 2.18, 2.32], "O80": [-1.02, -2.54, -1.64], "Hf91": [2.58, 2.01, 0.17], "Mo64": [-1.57, -0.94, -2.8], "Hf88": [-1.59, -2.98, 0.27], "O94": [-1.01, 3.23, 0.78], "Mo65": [-1.39, 1.67, -2.76], "O104": [-2.64, -1.77, 1.51], "Hf90": [-2.7, 2.27, 0.05], "O105": [2.64, -1.75, 1.6], "O116": [0.91, -1.13, 3.41]}}}, "other_minima_without_the_electronic_search": {"r²SCAN": [{"eV_higher": 0.13, "bonded_to": "five O"}, {"eV_higher": 0.24, "bonded_to": "three Mo and three O"}]}, "electrons": {"HSE06": {"oxide_edges_nearest_the_defect_in_the_clean_stack_eV": {"valence": -4.2, "conduction": 1.49}, "those_edges_as_the_layer_of_defects_shifts_them_eV": {"valence": -4.16, "conduction": 1.52}, "peaks_that_it_adds_in_that_gap": "none found", "bader_electrons_gained_by_the_electrode": -0.71, "bader_charges": {"Mg244": 1.72, "O92": -1.41, "O97": -1.43, "O79": -1.39, "O100": -1.47, "Mo64": 0.15}, "their_changes_from_the_clean_stack": {"O92": -0.04, "O97": -0.03, "O79": -0.04, "O100": -0.05, "Mo64": -0.19}, "spin_on_the_near_atoms_muB": 0.0, "shift_of_the_oxide's_bands_eV_by_distance_from_that_interface": {"5 Å": 0.03, "8 Å": 0.02, "11 Å": 0.01, "14 Å": 0.01, "17 Å": 0.0}}, "LAK": {"oxide_edges_nearest_the_defect_in_the_clean_stack_eV": {"valence": -3.54, "conduction": 1.26}, "those_edges_as_the_layer_of_defects_shifts_them_eV": {"valence": -3.52, "conduction": 1.28}, "peaks_that_it_adds_in_that_gap": "none found", "bader_electrons_gained_by_the_electrode": -0.73, "bader_charges": {"Mg244": 1.72, "O92": -1.41, "O97": -1.43, "O79": -1.39, "O100": -1.47, "Mo64": 0.14}, "their_changes_from_the_clean_stack": {"O92": -0.04, "O97": -0.03, "O79": -0.04, "O100": -0.05, "Mo64": -0.2}, "spin_on_the_near_atoms_muB": 0.0, "shift_of_the_oxide's_bands_eV_by_distance_from_that_interface": {"5 Å": 0.02, "8 Å": 0.01, "11 Å": 0.01, "14 Å": 0.01, "17 Å": 0.0}}, "r²SCAN": {"oxide_edges_nearest_the_defect_in_the_clean_stack_eV": {"valence": -3.47, "conduction": 1.12}, "those_edges_as_the_layer_of_defects_shifts_them_eV": {"valence": -3.45, "conduction": 1.13}, "peaks_that_it_adds_in_that_gap": "none found", "bader_electrons_gained_by_the_electrode": -0.67, "bader_charges": {"Mg244": 1.72, "O92": -1.39, "O97": -1.41, "O79": -1.37, "O100": -1.45, "Mo64": 0.14}, "their_changes_from_the_clean_stack": {"O92": -0.05, "O97": -0.03, "O79": -0.04, "O100": -0.06, "Mo64": -0.19}, "spin_on_the_near_atoms_muB": 0.0, "shift_of_the_oxide's_bands_eV_by_distance_from_that_interface": {"5 Å": 0.02, "8 Å": 0.01, "11 Å": 0.01, "14 Å": 0.01, "17 Å": 0.0}}, "PBEsol": {"oxide_edges_nearest_the_defect_in_the_clean_stack_eV": {"valence": -3.1, "conduction": 0.88}, "those_edges_as_the_layer_of_defects_shifts_them_eV": {"valence": -3.09, "conduction": 0.88}, "peaks_that_it_adds_in_that_gap": "none found", "bader_electrons_gained_by_the_electrode": -0.62, "bader_charges": {"Mg244": 1.69, "O92": -1.34, "O97": -1.36, "O79": -1.31, "O100": -1.4, "Mo64": 0.15}, "their_changes_from_the_clean_stack": {"O92": -0.05, "O97": -0.04, "O79": -0.04, "O100": -0.06, "Mo64": -0.17}, "spin_on_the_near_atoms_muB": 0.0, "shift_of_the_oxide's_bands_eV_by_distance_from_that_interface": {"5 Å": 0.01, "8 Å": 0.01, "11 Å": 0.01, "14 Å": 0.01, "17 Å": 0.0}}}, "run_times": ["search of the defect's forms with the learned potential PET-MAD (243 atoms): 96 s on 16 vCPUs (Intel Xeon).", "relaxation with r²SCAN, 5 runs (243 atoms): 127 to 1,767 s each on 16 vCPUs (AMD EPYC, AMD EPYC 9755, Intel Xeon 6975P-C).", "single point with r²SCAN, 4 runs (243 atoms): 264 to 2,728 s each on 32 vCPUs (AMD EPYC, AMD EPYC 9755, Intel Xeon).", "relaxations with a learned potential, and not DFT (243 atoms): 8 s on one shared H100.", "single point with HSE06 (243 atoms): 222 s on one H200.", "run in the DFT code that needed a larger machine (243 atoms): 2,957 s on 60 vCPUs (AMD EPYC).", "single point with HSE06 (243 atoms): 278 s on one H100.", "single point with LAK, 2 runs (243 atoms): 887 to 1,657 s each on 32 vCPUs (AMD EPYC, Intel Xeon).", "single point with PBEsol, 2 runs (243 atoms): 430 to 1,110 s each on 32 vCPUs (AMD EPYC, Intel Xeon)."]}